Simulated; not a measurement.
{"formula": "NaMgSbTe3", "space_group": "P2_1/m", "property": "electric field gradients and quadrupole couplings", "method": {"name": "r²SCAN+rVV10", "program": "dft", "known_error": "In our tests on 74 crystals, 83 quadrupole couplings of various elements lay typically 10% from the measured ones, and within 25% four times in five, though small ones can be far off."}, "notes": ["The gradients are for atoms at rest. Vzz is the tensor's principal value of largest size. A coupling is the size of eQVzz/h, for the isotope's tabulated quadrupole moment Q (Stone, IAEA, INDC(NDS)-0833, 2021). A site's number counts its element's sites in the structure's order.", "Spin–orbit coupling is left out, which can move the gradients at and beside Sb and Te. In our tests it moved some heavy elements' by next to nothing, and Bi's in Bi₂Se₃ by over half.", "The remaining notes are on the crystal's structure and ground state.", "Without spin–orbit coupling, a narrow gap in r²SCAN+rVV10 of a compound of Sb, Te, Hg or Tl can be too wide as well as too narrow.", "With spin–orbit coupling a gap in r²SCAN+rVV10 is usually too narrow, so it needn't be nearer the real one than the gap without."], "caution": "Some of these results are doubtful; see the notes after them.", "values": {"sites": {"Na": {"Vzz_1e21_V_per_m2": 0.171, "asymmetry": 0.68, "isotope": "23Na", "quadrupole_coupling_size_MHz": 0.431, "highest_NQR_line_MHz": 0.231}, "Mg": {"Vzz_1e21_V_per_m2": 0.41, "asymmetry": 0.76, "isotope": "25Mg", "quadrupole_coupling_size_MHz": 1.97, "highest_NQR_line_MHz": 0.542}, "Sb": {"Vzz_1e21_V_per_m2": -8.44, "asymmetry": 0.08, "Vzz_axis": "towards a neighbouring Te", "isotope": "121Sb", "quadrupole_coupling_size_MHz": 111, "highest_NQR_line_MHz": 33.2}, "Te1": {"Vzz_1e21_V_per_m2": -21.6, "asymmetry": 0.33}, "Te2": {"Vzz_1e21_V_per_m2": 25.7, "asymmetry": 0.11}, "Te3": {"Vzz_1e21_V_per_m2": 1.35, "asymmetry": 0.84}}}, "structure": {"cell": {"a": 9.116, "b": 4.41, "c": 10.012, "beta": 102}, "sites": [["Na", "2e", 0.1941, 0.25, 0.2333], ["Mg", "2e", 0.0912, 0.25, 0.6063], ["Sb", "2e", 0.667, 0.25, 0.1282], ["Te", "2e", 0.1048, 0.25, 0.8858], ["Te", "2e", 0.5695, 0.25, 0.8393], ["Te", "2e", 0.7771, 0.25, 0.4923]], "relaxed_in": "r²SCAN+rVV10", "starting_structure": "a calculated one from the Alexandria database"}, "ground_state": {"method": "r²SCAN+rVV10", "program": "dft", "energy_above_hull_meV_per_atom": 55, "magnetic_order": "none"}, "notes_on_the_results": {"notes": ["By Löwdin's projections, Sb's p orbital along the axis of Vzz holds 0.92 electrons, and the two across it 0.89 each on average. These counts move charge from anions to cations, so they compare only between sites with like neighbours, and to about 0.03 electron. In our tests an imbalance of under 0.2 electron followed the gradient poorly.", "Where the asymmetry is near 1, Vzz's sign and axis say little.", "The remaining notes are on the crystal's structure and ground state.", "Started from a learned potential's guess instead, DFT relaxes the crystal into another form, with space group P2_1/m and 31.76 Å³ per atom, which is 27 meV per atom lower, and which the energy above the hull doesn't count."]}, "run_times": {"this_property": ["r²SCAN+rVV10 single point with electric field gradients (12 atoms, 100 k-points): 8 s on 16 vCPUs (AMD EPYC).", "r²SCAN+rVV10 single point (12 atoms, 100 k-points): 11 s on 16 vCPUs (AMD EPYC).", "Together these used 5.1 vCPU-minutes."]}}